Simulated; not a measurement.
{"formula": "Cs2PdSe8", "space_group": "I4_1/acd", "property": "relaxed structure and ground state", "method": {"name": "PBEsol", "program": "dft", "in_general": "The crystal is relaxed with density functional theory in a plane-wave PAW code, using PBEsol, a GGA functional, with spin. DFT starts from a learned potential's guess (PET-MAD or PET-OMat) where that lies near the starting structure, and from the starting structure too where the guess goes far. A few collinear magnetic orders are tried wherever a moment survives, and the relaxation keeps the starting symmetry unless such an order lowers it. All this is at 0 K, for perfectly ordered crystals, without zero-point energy, spin–orbit coupling, a Hubbard U or long-range dispersion forces."}, "structure": {"origin_choice": 2, "cell": {"a": 14.868, "c": 12.874}, "sites": [["Cs", "16f", 0.1134, 0.3634, 0.125], ["Pd", "8a", 0, 0.25, 0.375], ["Se", "32g", 0.034, 0.0906, 0.8849], ["Se", "32g", 0.094, 0.0037, 0.3429]], "relaxed_in": "PBEsol", "starting_structure": "a calculated one from the Materials Project", "before_relaxation": {"space_group": "I4_1/acd", "origin_choice": 2, "cell": {"a": 15.221, "c": 13.165}, "sites": [["Cs", "16f", 0.1156, 0.3656, 0.125], ["Pd", "8a", 0, 0.25, 0.375], ["Se", "32g", 0.0289, 0.0917, 0.8841], ["Se", "32g", 0.0928, 0.0047, 0.3404]]}}, "values": {"volume_Å3_per_atom": 32.34, "density_g_per_cm3": 4.69, "formation_energy_eV_per_atom": -0.492, "band_gap_eV": 1.14, "least_direct_gap_eV": 1.14, "magnetic_order": "none"}, "notes_on_the_results": {"notes": ["Relaxed Cs₂PdSe₈: space group I4_1/acd, 44 atoms in the primitive cell, 32.34 Å³ per atom, 4.69 g/cm³", "Neighbours: Cs has 10 Se at 3.58 to 4.14 Å and 2 Pd at 4.01 Å [2 more Se at 4.61 Å]. Pd has 4 Se at 2.43 Å [PdSe₄ square]. Se1 has 1 Se at 2.36 Å, 1 Pd at 2.43 Å (Se–Se–Pd 111°) and 3 Cs (1 at 3.58, 1 at 3.61 and 1 at 3.85 Å). Se2 has 2 Se at 2.36 and 2.39 Å (105° apart) and 2 Cs at 3.75 and 4.14 Å.", "Formation energy: −0.492 eV per atom, from bcc Cs (space group Im-3m), fcc Pd (space group Fm-3m) and trigonal Se (space group P3_121).", "Magnetism: no moments survive from a start with parallel spins.", "Band gap (PBEsol): 1.14 eV, direct, at a point near k = (1, 0, 0.07). Here k is in the reciprocal axes of the conventional cell."]}, "run_times": {"this_calculation": ["The learned potential PET-MAD, first guess at the structure, which DFT may not use (44 atoms): 11 s on 4 vCPUs (Intel Xeon).", "PBEsol single point, 2 runs (44 atoms): 31 s (3×3×3 k-mesh) and 57 s (2×2×2 k-mesh, spin-polarised) on 4 vCPUs (AMD EPYC).", "PBEsol relaxation (44 atoms, 2×2×2 k-mesh, 8 steps): 32 s on 16 vCPUs (AMD EPYC).", "PBEsol single point with band energies, 3 runs (44 atoms, 2×2×2 k-mesh): from 24 s (bands at 11 k-points) to 96 s (bands at 30 k-points) on 16 vCPUs, summing to 2.5 min.", "Together these used 55 vCPU-minutes."]}}